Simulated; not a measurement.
{"formula": "TiPdAu6", "space_group": "C2/m", "property": "band gap", "method": {"name": "HSE06, without phonons or spin–orbit coupling", "program": "dft", "known_error": "In our tests HSE06 closed several narrow gaps, of up to 0.3 eV, and an optical one of 0.75 eV. A zero can also be false where the real crystal has a lower symmetry."}, "caution": "The crystal's structure or ground state is in some doubt; see the notes after the results.", "values": {"band_gap_eV": 0.0}, "structure": {"cell": {"a": 8.983, "b": 4.091, "c": 8.305, "beta": 117.74}, "sites": [["Ti", "2a", 0, 0, 0], ["Pd", "2c", 0, 0, 0.5], ["Au", "4i", 0.2468, 0, 0.3715], ["Au", "4i", 0.2512, 0, 0.8778], ["Au", "4i", 0.4984, 0, 0.7526]], "relaxed_in": "r²SCAN", "starting_structure": "a calculated one from the Alexandria database"}, "ground_state": {"method": "r²SCAN", "program": "dft", "energy_above_hull_meV_per_atom": 38, "band_gap_eV": 0.0, "band_gap_with_spin_orbit_eV": 0.0, "magnetic_order": "ferromagnetic", "kind_of_order_is_decided_in_this_method": false}, "notes_on_the_results": {"notes": ["Neither spin has a gap at the Fermi level in HSE06.", "The remaining notes are on the crystal's structure and ground state.", "The magnetic order is undecided, since the lowest states are too close to rank with confidence. DFT often gives a metal weak moments that the real one lacks, so this one's may not be real."]}, "run_times": {"this_property": ["HSE06 single point with band energies (8 atoms, 135 k-points, bands at 14 k-points, spin-polarised): 2.3 min on 16 vCPUs (Intel Xeon).", "HSE06 single point (8 atoms, 135 k-points, spin-polarised): 2.0 min on 16 vCPUs (Intel Xeon).", "Together these used 69 vCPU-minutes."]}}